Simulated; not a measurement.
{"formula": "YHfRh2", "space_group": "P4/mmm", "property": "electric field gradients and quadrupole couplings", "method": {"name": "r²SCAN", "program": "dft", "known_error": "In our tests on 74 crystals, 83 quadrupole couplings of various elements lay typically 10% from the measured ones, and within 25% four times in five, though small ones can be far off."}, "notes": ["The gradients are for atoms at rest. Vzz is the tensor's principal value of largest size. A coupling is the size of eQVzz/h, for the isotope's tabulated quadrupole moment Q (Stone, IAEA, INDC(NDS)-0833, 2021).", "Spin–orbit coupling is left out, which can move the gradients at and beside Hf. In our tests it moved some heavy elements' by next to nothing, and Bi's in Bi₂Se₃ by over half."], "caution": "Some of these results are doubtful; see the notes after them.", "structure": {"cell": {"a": 3.266, "c": 6.991}, "sites": [["Y", "1a", 0, 0, 0], ["Hf", "1b", 0, 0, 0.5], ["Rh", "2h", 0.5, 0.5, 0.2795]], "relaxed_in": "r²SCAN", "starting_structure": "a calculated one from the Alexandria database"}, "values": {"sites": {"Y": {"Vzz_1e21_V_per_m2": -5.69, "asymmetry": 0.0}, "Hf": {"Vzz_1e21_V_per_m2": 0.85, "asymmetry": 0.0, "Vzz_axis": "along c", "isotope": "177Hf", "quadrupole_coupling_size_MHz": 69.3, "highest_NQR_line_MHz": 14.8}, "Rh": {"Vzz_1e21_V_per_m2": -0.74, "asymmetry": 0.0}}}, "ground_state": {"method": "r²SCAN", "program": "dft", "energy_above_hull_meV_per_atom": 4, "magnetic_order": "none"}, "notes_on_the_results": {"notes": ["At Hf, a coarser mesh of k-points changes the gradient by 7%.", "At Y and Rh, a coarser mesh of k-points may change the gradient by up to a quarter, or by 0.04 × 10²¹ V/m² where it is small."]}, "run_times": {"this_property": ["r²SCAN single point with electric field gradients (4 atoms, 13,750 k-points): 18 s on 16 vCPUs (AMD EPYC).", "r²SCAN single point with electric field gradients (4 atoms, 5,184 k-points): 25 s on 4 vCPUs (AMD EPYC).", "Together these used 6.5 vCPU-minutes."]}}